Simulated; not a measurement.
{"formula": "Sr2CoCuN", "space_group": "P4/mmm", "property": "altermagnetism and spin splitting", "method": {"name": "r²SCAN", "program": "dft", "known_error": "Its classing of a given order agreed with a second analysis for all 137 antiferromagnets in our tests, so it is as sure as the calculated order and structure."}, "notes": ["The remaining notes are on the crystal's structure and ground state.", "r²SCAN can give a metal moments that are too large, or that the real one lacks, and can choose the wrong order.", "r²SCAN puts the magnetic metals Cr, Fe and Co too low in energy beside many of their compounds, so this crystal's energy above the hull may be too high."], "values": {"is_altermagnet": false, "largest_spin_moment_within_a_sphere_μB": 1.25}, "structure": {"cell": {"a": 5.358, "c": 3.553}, "sites": [["Sr", "2e", 0, 0.5, 0.5], ["Co", "1a", 0, 0, 0], ["Cu", "1c", 0.5, 0.5, 0], ["N", "1b", 0, 0, 0.5]], "relaxed_in": "r²SCAN", "starting_structure": "a calculated one from the Alexandria database"}, "ground_state": {"method": "r²SCAN", "program": "dft", "energy_above_hull_meV_per_atom": 105, "magnetic_order": "antiferromagnetic"}, "notes_on_the_results": {"notes": ["In the calculated order, spins are opposed in all of the Co–Co pairs at 3.55 Å. The real crystal's pattern can be another.", "It isn't an altermagnet, since a translation takes one spin's atoms to the other's, which makes the two spins' bands the same at every k-point. None of the orders that were searched is one."]}}